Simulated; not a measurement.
{"formula": "BaMgAgSn2", "space_group": "I-4m2", "property": "optical response and colour of a metal", "method": {"name": "r²SCAN", "program": "dft", "known_error": "In our tests on 21 metals, its reflectance near 633 nm missed the measured one by 4 percentage points in the median, but by 19 to 28 in copper, TiN and AuAl₂, and in an earlier test by 38 in VN."}, "notes": ["The spectrum is that of independent particles, without local fields or spin–orbit coupling. The free electrons' damping isn't calculated, but taken as 0.1 eV. The transitions between bands are smeared by 0.1 eV, and their lifetimes, which would smooth peaks and dips, are left out.", "A reflectance is a flat surface's at normal incidence, and the colour is that of its mirror reflection in daylight. They and ε are means over polarisations. The film is free-standing and has that mean ε, and the sunlight is AM1.5G. The sphere is far smaller than the wavelength, and a value for a range is a mean over photon energy. The dip is the lowest clear local minimum from 390 to 750 nm, and its place is only rough.", "r²SCAN puts the filled d bands of Ag too high, so any transitions from them begin too low, in a true metal by some tenths of an eV.", "The lowest plasmon is taken as the first energy at which ε₁ rises through zero with an ε₂ under 2, or under 5 if that zero is sharp. The strongest peak of energy loss can lie far higher. Over 8 eV ε₁ often grazes zero, so the plasmon can be many eV wide, and another zero could have counted. Its energy hasn't been tested against measurement."], "structure": {"cell": {"a": 4.8, "c": 12.168}, "sites": [["Ba", "2a", 0, 0, 0], ["Mg", "2c", 0, 0.5, 0.25], ["Ag", "2d", 0, 0.5, 0.75], ["Sn", "4e", 0, 0, 0.3814]], "relaxed_in": "r²SCAN", "starting_structure": "a calculated one from the Alexandria database"}, "values": {"unscreened_plasma_energy_of_free_electrons_eV": 3.89, "least_unscreened_plasma_energy_over_polarisations_eV": 3.3, "polarisation_of_plasmon_and_onset": "across c", "lowest_plasmon_eV": 11.4, "interband_onset_eV": null, "reflectance_percent": {"450 nm": 45, "550 nm": 46, "633 nm": 45, "650 nm": 44}, "permittivity_at_633_nm": {"ε1": 4.7, "ε2": 14}, "dip_in_reflectance": {"wavelength_nm": 420, "reflectance_percent": 43}, "interband_ε2": {"0.5 eV": 9.3, "0.75 eV": 15, "1 eV": 9.8, "1.25 eV": 19, "1.5 eV": 19, "2 eV": 15, "3 eV": 13, "5 eV": 5.9}, "colour_CIELAB": {"L*": 74, "a*": -1, "b*": 1, "C*": 1}, "sunlight_absorbed_by_an_opaque_piece_percent": 52, "daylight_through_a_10_nm_film_percent": 29, "width_of_hyperbolic_range_eV": 0.0, "absorption_of_a_small_sphere_in_water_um2_per_um3": {"400 to 700 nm": 15, "700 to 1350 nm": 7.8}, "mean_interband_ε2_from_800_to_2500_nm": 14}, "ground_state": {"method": "r²SCAN", "program": "dft", "energy_above_hull_meV_per_atom": 0, "magnetic_order": "none"}, "notes_on_the_results": {"notes": ["The free electrons' plasma energy is 3.89 eV (4.2 across c and 3.3 along c). The plasmon is given for light polarised across c, where the crystal conducts best. That polarisation's ε₁ first rises through zero at 1.11 eV, but with an ε₂ of 7.5 that is too damped to count as a plasmon. The lowest zero that is sharp, or has little loss, is the plasmon at 11.40 eV.", "Up to 8 eV, the mean ε₂ of the transitions between bands has local peaks of 15 at 0.7 eV and 20 at 1.4 eV. For light polarised across c, the ε₂ of the transitions between bands is already over 1 at 0.3 eV, the lowest energy that is looked at, so no onset is given. A clear window, in which it stays under 1 just above the plasmon, is looked for only where the plasmon lies under 5 eV.", "At 633 nm, by axis, ε is 8.9 + 11i across c and −3.5 + 22i along c. Depending on the polarisation, it reflects 38% across c and 58% along c, a contrast of 20 points.", "Between 0.5 and 5 eV, a small sphere of it in water absorbs with its most prominent peak at 1.06 eV, where its cross-section for each volume is 10 μm² per μm³ and ε is −2.0 + 7.8i for the polarisation that absorbs most. By 5 eV that cross-section has risen further, to 91. The sphere's plasmon needs ε₁ near −3.5 and a small ε₂.", "From 1.50 eV to 3.38 eV, ε₁ is negative for one polarisation and positive for another, and that is the widest of several such stretches. But to count as hyperbolic it has to be larger in size than ε₂ in both, and no such range is 0.05 eV wide. Within that stretch it comes nearest at 3.08 eV, where ε is 4.3 + 12i across c and −5.1 + 14i along c."]}, "run_times": {"this_property": ["r²SCAN single point with independent-particle optics (5 atoms, 512 k-points, 44 empty bands, k·p interpolation between the k-points): 6.0 min on 4 vCPUs (AMD EPYC)."]}}